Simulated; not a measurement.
{"step": "AlH(N(CH3)2)2* → AlH(N(CH3)2)* + N(CH3)2*", "face": "NiAl(100)", "about": "Part of a network of reactions for the thermal atomic layer deposition of NiAl on itself. The slab was cut from the crystal at rev-vdW-DF2's lattice (a = 2.881 Å), and is 8.6 Å thick, with its lowest 57% of atoms held and Al outermost. In rev-vdW-DF2 its surface energy is 26% above that of the lowest face that was tried, (110), at chemical potentials midway between those of the film's equilibria with its two neighbouring solids. In rev-vdW-DF2's tests of this slab with Cl, CO and an adatom, a finer k-mesh than the energies' moved an energy of adsorption by up to 0.02 eV (1.4%), a wider cell (where the site was the same) by 0.007 eV (0.4%), and more held layers by 0.03 eV (1.9%), where the percentages are of those energies' mean size.", "method": "Plane-wave PAW DFT in our DFT code. rev-vdW-DF2 made the structures and vibrations, from starts that learned potentials proposed, and r²SCAN+rVV10, optB88-vdW and RPBE are single points on those structures. optB88-vdW is close kin to rev-vdW-DF2, so their agreement shows little, and RPBE has no dispersion, so it binds large fragments too weakly. A star marks what is adsorbed. Each fragment is alone in its cell on a clean face, where a film that grows is crowded and rough. Energies are electronic, with no zero-point energy unless they say so. The slab is Al48Ni36, with its lowest 48 atoms held, in a cell of 1.00 nm² by 25 Å, with a dipole correction. Its k-mesh is 2×2 shifted for structures and 3×3 shifted for energies, which are extrapolated from a Gaussian smearing of 0.2 eV. Each energy had a search for lower electronic states. rev-vdW-DF2's also tested for a magnet, and the other methods have spin only where it found one. Wavenumbers are with the slab held still, so by the reduced mass the stretch of a bond to one of its atoms is too low, by up to about half where that atom is much the lighter. Reactants and products are each at their lowest found, and apart, from runs that aren't among those timed here. Free molecules and solids were relaxed in rev-vdW-DF2 too, in cells and meshes of their own, and each method has one cutoff for them and the slab. Atoms count as bonded within 1.22 times the sum of their covalent radii plus 0.1 Å, and hollows of different stacking aren't told apart.", "search": "The learned potential PET-MAD began 18 scans and 40 guesses with the bonds half made, and refined the lowest, which it also tried at 24 other places. Another learned potential climbed from 32 copies of the lowest tops. DFT tried 3 of the lowest paths, and a lower one may exist. Moves between sites and conformers are taken to be faster than the step. One calculator jumped between all these structures, which is the likely cause of any warning on its trajectory's energy.", "known_errors": ["Against 15 barriers of small molecules on Ru, Rh, Ir and NiAl, derived from measurements (three are those of functionals that match molecular beams, one of them RPBE), the mean absolute error was 0.41 eV (46% of the mean size) in rev-vdW-DF2, 0.50 (55%) in r²SCAN+rVV10, 0.35 (39%) in optB88-vdW and 0.16 (18%) in RPBE. On average rev-vdW-DF2 put the 7 from the gas 0.56 eV (77%) too low, the 5 splittings on the surface 0.29 eV (31%) too low and the 3 recombinations 0.28 eV (22%) too high. In rev-vdW-DF2, 29 differences between them of over 0.2 eV (0.87 on average) were 58% off, and 86% had the right sign. So rev-vdW-DF2 missed our pass mark (0.2 eV and 25%, with differences under 50% off and 85% right in sign). RPBE met it. Trends between faces are barely tested. No measured case had a halogen, a precursor or a large ligand, or was on Mo or a silicide.", "In all 26 whole reactions that were checked against tabulated enthalpies (of metal halides, carbonyls and RuO₄), all four methods put the way from the gaseous precursor to the film too far uphill, by a mean 1.6 to 1.9 eV a molecule (47% to 57% of the mean size). Their spread doesn't show this error, and how it's shared among the steps is unknown.", "A random 162 steps were searched again on PET-MAD alone, about three times as hard and from another seed. In rev-vdW-DF2 its top was over 0.1 eV lower (about 14% of a typical barrier) in 24, and that much higher in 11. Only 10 of the lower ones were converged saddles that lead to the products, and those were at most 0.5 eV lower.", "As a test of the program alone, VASP made r²SCAN+rVV10 single points on the same structures for 1099 steps of smaller fragments without spin. Its barriers differed from our DFT code's by a mean 0.004 eV (0.6% of their mean size), and by at most 0.03."], "outcome": "The top is a saddle that was converged on DFT's forces, with a negative curvature along its mode. DFT relaxations from its two sides gave the structures before and after it. Those could stop at 0.05 eV/Å, so either may be a shelf and no true minimum.", "top_above_the_reactants_eV": {"rev-vdW-DF2": 0.87, "r²SCAN+rVV10": 0.97, "optB88-vdW": 0.86, "RPBE": 0.82, "range": "0.15 eV, 17% of their mean size (0.11 eV without RPBE)"}, "top_above_the_free_molecule_eV": {"rev-vdW-DF2": -2.58, "r²SCAN+rVV10": -2.73, "optB88-vdW": -2.67, "RPBE": -1.13, "range": "1.60 eV, 70% of their mean size (0.15 eV without RPBE)", "signs": "agree"}, "reaction_energy_eV": {"rev-vdW-DF2": 0.04, "r²SCAN+rVV10": 0.0, "optB88-vdW": 0.14, "RPBE": 0.0, "range": "0.14 eV, of values near zero (0.14 eV without RPBE)", "signs": "too near zero to tell"}, "rates": {"about": "By transition-state theory, at kT/h over the highest in free energy of the top and the two sides, with no tunnelling, diffusion or count of equivalent paths. Where two fragments meet, a constant is per site, and is to be multiplied by both coverages. The adsorbate's atoms vibrate harmonically on a rigid slab, with imaginary modes and those under 50 cm⁻¹ raised to that, which understates the entropy of what is loosely bound.", "°C": [200, 300, 400], "forward": {"rev-vdW-DF2_zero_point_change_to_the_top_eV": -0.07, "rev-vdW-DF2_prefactor_over_the_top_at_300_°C_per_s": "2.4e+13", "log10_rate_constant_per_s": {"rev-vdW-DF2": [4.8, 6.4, 7.5], "r²SCAN+rVV10": [3.7, 5.4, 6.7], "optB88-vdW": [4.9, 6.4, 7.5], "RPBE": [5.4, 6.8, 7.9], "range": [1.7, 1.4, 1.2], "range_without_RPBE": [1.2, 1.0, 0.8]}}, "backward": {"rev-vdW-DF2_zero_point_change_to_the_top_eV": -0.06, "rev-vdW-DF2_prefactor_over_the_top_at_300_°C_per_s": "1.6e+13", "log10_rate_constant_per_s": {"rev-vdW-DF2": [5.0, 6.5, 7.5], "r²SCAN+rVV10": [3.5, 5.2, 6.5], "optB88-vdW": [6.1, 7.4, 8.3], "RPBE": [5.0, 6.5, 7.6], "range": [2.6, 2.2, 1.8], "range_without_RPBE": [2.6, 2.2, 1.8]}}, "from_the_gas": {"about": "Of an ideal gas that is trapped at every collision, and then either leaves or takes this step, on 15 sites a nm².", "collisions_per_site_and_s_at_10_Pa": [7500.0, 6800.0, 6300.0], "log10_chance_per_collision": {"rev-vdW-DF2": [0.0, 0.0, 0.0], "r²SCAN+rVV10": [0.0, 0.0, 0.0], "optB88-vdW": [0.0, 0.0, 0.0], "RPBE": [0.0, 0.0, 0.0], "range": [0.0, 0.0, 0.0], "range_without_RPBE": [0.0, 0.0, 0.0]}}}, "in_rev-vdW-DF2": {"apart": {"AlH(N(CH3)2)2*": "Al to 3 Al; N to 1 Al (×2)", "AlH(N(CH3)2)*": "Al to 4 Al and 1 Ni; N to 1 Al; H to 1 Al", "N(CH3)2*": "N to 2 Al"}, "along_the_path": {"before": {"eV_against_the_top_on_the_structures_mesh": -0.88, "parting_Al1–N15_Å": 2.02, "bonded": "Al to 3 Al; N to 1 Al (×2)"}, "top": {"eV_against_the_top_on_the_structures_mesh": 0.0, "parting_Al1–N15_Å": 3.27, "bonded": "Al to 2 Al; N to 1 Al (×2)"}, "after": {"eV_against_the_top_on_the_structures_mesh": -0.38, "parting_Al1–N15_Å": 4.77, "bonded": "Al to 4 Al; N to 1 Al (×2)"}}, "at_the_top": {"bonds_to_the_slab_Å": {"Al1–Al(s)": [2.48, 3.06], "N6–Al(s)": [2.02], "N15–Al(s)": [1.89]}, "own_bonds_Å": {"Al1–N6": 1.99, "C2–N6": 1.49, "N6–C7": 1.48, "C11–N15": 1.46, "N15–C16": 1.46, "Al1–H20": 1.61}, "bader_charge_e": -1.55, "bader_charges_e": {"Al1": 0.95, "C2": 0.27, "N6": -1.5, "C7": 0.28, "C11": 0.32, "N15": -1.36, "C16": 0.31}, "work_function_eV": {"clean": 4.22, "with_it": 3.79}, "largest_move_of_a_slab_atom_Å": 0.23, "wavenumbers_cm-1": "107i 76 87 96 121 126 180 185 204 220 237 248 256 259 282 283 310 313 389 454 496 502 605 880 924 1004 1036 1067 1070 1082 1107 1119 1136 1192 1208 1376 1377 1402 1404 1405 1411 1421 1426 1428 1433 1442 1448 1797 2773 2788 2880 2882 2889 2893 2947 2948 2950 2957 2961 2991", "structure_Å": "Al1 0.00 0.00 2.30; C2 -1.02 2.57 2.83; H3 -1.79 3.36 2.75; H4 -0.82 2.37 3.90; H5 -0.09 2.93 2.37; N6 -1.47 1.33 2.15; C7 -2.69 0.87 2.86; H8 -3.50 1.62 2.78; H9 -3.05 -0.08 2.44; H10 -2.46 0.71 3.93; C11 2.42 3.45 2.87; H12 2.06 3.28 3.91; H13 3.44 3.89 2.95; H14 1.77 4.22 2.41; N15 2.41 2.21 2.11; C16 3.24 1.23 2.79; H17 2.92 1.12 3.85; H18 4.32 1.53 2.81; H19 3.17 0.24 2.31; H20 0.16 -0.29 3.87; Al(s) -1.56 1.49 0.14; Al(s) 0.88 -0.19 -0.01; Al(s) 2.37 2.26 0.22"}}, "notes": ["No barrier was sought between the gas and its adsorbed state."], "run_times": ["a search for a fragment's poses with the learned potential PET-MAD (104 atoms): 801 s on 16 vCPUs (Intel Xeon).", "a search for a step's saddles with the learned potential PET-MAD (104 atoms): 915 s on 16 vCPUs (Intel Xeon).", "rev-vdW-DF2 search for a saddle and its ends in our DFT code, with the learned potential PET-MAD choosing the steps (104 atoms): 1,487 s on 16 vCPUs (Intel Xeon).", "rev-vdW-DF2 relaxation of a slab in our DFT code (84 atoms): 53 s on 16 vCPUs (Intel Xeon).", "rev-vdW-DF2 single point on a slab in our DFT code, with a search for lower electronic states, 3 runs (84 to 104 atoms): 25 to 516 s each on 16 vCPUs (AMD EPYC, Intel Xeon).", "r²SCAN+rVV10 single point on a slab in our DFT code, with a search for lower electronic states, 2 runs (84 to 104 atoms): 214 to 392 s each on 16 vCPUs (Intel Xeon).", "optB88-vdW single point on a slab in our DFT code, with a search for lower electronic states, 2 runs (84 to 104 atoms): 37 s each on 16 vCPUs (AMD EPYC).", "RPBE single point on a slab in our DFT code, with a search for lower electronic states, 2 runs (84 to 104 atoms): 58 to 73 s each on 16 vCPUs (Intel Xeon).", "searches for saddles and their ends with a learned potential, and not DFT (104 atoms): 32 s on one shared H100.", "rev-vdW-DF2 force constants of an adsorbate by finite differences in our DFT code, 4 runs (104 atoms): 349 to 1,233 s each on 16 vCPUs (AMD EPYC, Intel Xeon)."]}